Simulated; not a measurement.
{"formula": "Cu5O2(SeO3)2Cl2", "space_group": "P2_1/c", "property": "refractive index and optical absorption", "method": {"name": "r²SCAN by independent particles, moved to HSE06's gap, without excitons, local fields, phonons or spin–orbit coupling", "program": "dft", "known_error": "We have no test on magnets, and in our tests on 54 other crystals with direct gaps over 1.2 eV, it missed the refractive index measured below the gap by 3% on average."}, "notes": ["The onsets share the error of HSE06's gap. In our tests on nine magnetic oxides of copper, HSE06's gap was always wider than the measured one, by 1.4 eV on average.", "The remaining notes are on the crystal's structure and ground state.", "r²SCAN can choose the wrong magnetic order, or give one to a crystal that really has none."], "caution": "Some of these results are doubtful; see the notes after them.", "values": {"refractive_index_at_long_wavelengths": 2.09, "electronic_permittivity": 4.39, "refractive_index_at_589_nm": 2.21, "refractive_index_at_589_nm_by_polarisation": {"at 30° from a": 2.14, "along b": 2.22, "at 24° from c": 2.26}, "birefringence_at_long_wavelengths": 0.097, "birefringence_at_589_nm": 0.124, "abbe_number": 10, "onset_of_direct_absorption_at_1_per_μm_eV": 2.98, "onset_above_band_gap_eV": 0.01, "onset_of_direct_absorption_at_10_per_μm_eV": 3.23, "direct_absorption_at_589_nm_per_μm": 0, "efficiency_of_an_ideal_solar_cell_0.5_μm_thick_by_direct_absorption_percent": 4.8}, "structure": {"cell": {"a": 6.054, "b": 13.732, "c": 5.609, "beta": 95.55}, "sites": [["Cu", "2a", 0, 0, 0], ["Cu", "4e", 0.0714, 0.1883, 0.4512], ["Cu", "4e", 0.2401, 0.5035, 0.0099], ["Se", "4e", 0.4376, 0.1346, 0.101], ["Cl", "4e", 0.1682, 0.6746, 0.7655], ["O", "4e", 0.0045, 0.5609, 0.1803], ["O", "4e", 0.2514, 0.2214, 0.186], ["O", "4e", 0.275, 0.0576, 0.9272], ["O", "4e", 0.4742, 0.0722, 0.3685]], "relaxed_in": "r²SCAN", "starting_structure": "a measured one from the Crystallography Open Database"}, "ground_state": {"method": "r²SCAN", "program": "dft", "energy_above_hull_meV_per_atom": 0, "magnetic_order": "antiferromagnetic"}, "notes_on_the_results": {"notes": ["Every transition is moved up by 2.10 eV, which makes the least direct gap 2.98 eV, as in HSE06. That is also its band gap.", "The transition across r²SCAN's least direct gap is forbidden or nearly so: its Kane energy 2|p|²/m is under 0.01 eV. No transition at that point up to 3.0 eV higher has a mean Kane energy of 1 eV.", "Some polarisation reaches 1 per μm at 2.98 eV, and at 3.21 eV all of them do, a spread of 0.23 eV. The first polarisation lies perpendicular to the ab plane and the last along a, 86° apart.", "Up to 10 eV, the mean ε₂, smoothed by 0.1 eV, has peaks of 3.3 at 3.9 eV and 2.5 at 5.0 eV.", "Sunlight (AM1.5G) offers 2.0 mA/cm² above the band gap of 2.98 eV, of which a film 500 nm thick on a mirror, with no reflection at its front, absorbs 1.9. With only the radiative loss of a perfect absorber with that gap, a film's efficiency would be 4.8%. That is as uncertain as the absorption near the edge.", "The shift exceeds the gap that it corrects, so the strength of the absorption near the edge is uncertain. Where that absorption is strong, the index is uncertain too, even at long wavelengths. In a magnet one shift for all transitions is crude, and those within an ion's own shell, which colour many such crystals, are missing. Local fields, which are strong in a molecule or a molecular ion, would lower the index most along its bonds, and can halve the birefringence.", "The remaining notes are on the crystal's structure and ground state.", "Without a U, the gap in r²SCAN of a compound with moments on an open d shell can be several times too narrow."]}, "run_times": {"this_property": ["HSE06 single point with band energies (68 atoms, 6 k-points, bands at 2 k-points, spin-polarised): 72 s on 32 vCPUs (AMD EPYC).", "r²SCAN single point with independent-particle optics (68 atoms, 48 k-points, 577 bands, k·p interpolation between the k-points, spin-polarised): 5.6 min on 16 vCPUs (AMD EPYC).", "r²SCAN single point with independent-particle optics (68 atoms, 48 k-points, 1 k-point for the optics, 86 empty bands, spin-polarised): 6.6 min on 16 vCPUs (Intel Xeon).", "Together these used 3.9 vCPU-hours."]}}